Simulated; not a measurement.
{"formula": "Fe2InO4", "space_group": "C2/m", "property": "altermagnetism and spin splitting", "method": {"name": "r²SCAN+U (U = 2.5 eV on Fe)", "program": "dft", "known_error": "Its classing of a given order agreed with a second analysis for all 137 antiferromagnets in our tests, so it is as sure as the calculated order and structure."}, "notes": ["The remaining notes are on the crystal's structure and ground state.", "r²SCAN+U can choose the wrong magnetic order, or give one to a crystal that really has none.", "With a U, an order of the d orbitals can distort a crystal far more than it really does."], "caution": "The crystal's structure or ground state is in some doubt; see the notes after the results.", "structure": {"cell": {"a": 5.825, "b": 3.383, "c": 8.745, "beta": 101.99}, "sites": [["Fe", "4i", 0.2153, 0, 0.6455], ["In", "2a", 0, 0, 0], ["O", "4i", 0.1306, 0, 0.3872], ["O", "4i", 0.2961, 0, 0.8783]], "relaxed_in": "r²SCAN+U (U = 2.5 eV on Fe)", "starting_structure": "a calculated one from the Materials Project"}, "values": {"is_altermagnet": false, "largest_spin_moment_within_a_sphere_μB": 3.63}, "ground_state": {"method": "r²SCAN+U", "program": "dft", "energy_above_hull_meV_per_atom": 49, "magnetic_order": "antiferromagnetic"}, "notes_on_the_results": {"notes": ["In the calculated order, spins are parallel out to 3.15 Å, and opposed in all of the Fe–Fe pairs at 3.18 Å and in all at 3.37 Å. The real crystal's pattern can be another.", "It isn't an altermagnet, since a translation takes one spin's atoms to the other's, which makes the two spins' bands the same at every k-point. None of the orders that were searched is one.", "The remaining notes are on the crystal's structure and ground state.", "The crystal's relaxation began in space group R-3m with 7 atoms in the primitive cell, and didn't keep that symmetry.", "The lowest calculated mixture of competing phases rests on the fitted energy of Fe, with which that metal's compounds are usually off by 0.1 eV for each of its atoms, and seldom by over 0.3. Alloys and other metal-rich compounds of Fe are left out in r²SCAN+U, and one of them might lower the mixture.", "The crystal comes out as a metal with its U, which suits insulators: a U favours moments, and an order of charges or orbitals that would open a gap can be missed."]}}